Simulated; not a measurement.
{"formula": "HgIn2Se4", "space_group": "I-4", "property": "the gap in a hybrid made for molecules, with unscreened exchange at long range", "method": {"name": "a long-range corrected hybrid, starting from the crystal as relaxed in r²SCAN+rVV10", "program": "dft", "settings": {"hybrid": "CAM-B3LYP"}, "run_in": "CAM-B3LYP", "as_run": ["The DFT code calculated the crystal as relaxed in r²SCAN+rVV10, with no atom moved, in CAM-B3LYP, which has 19% exact exchange at short range and 65% at long range, with parameters fitted to molecules."], "in_general": "CAM-B3LYP (Yanai et al., 2004) and LC-ωPBE (Vydrov and Scuseria, 2006) lack a crystal's screening. Spin–orbit coupling and zero-point motion are left out. Allowing for those, in our tests CAM-B3LYP's gaps were 1 to 3 eV too wide in semiconductors and main-group oxides, and LC-ωPBE's 4 to 5, reaching 5 and 7 with partly filled d shells. CAM-B3LYP was within about 1 eV in alkali halides and alkaline-earth fluorides. The DFT code gives the levels and the moments. Our own scripts find the band edges, taking levels between the k-mesh's points from a like hybrid of shorter range."}, "notes": ["The DFT code calculated the crystal as relaxed in r²SCAN+rVV10, with no atom moved, in CAM-B3LYP, which has 19% exact exchange at short range and 65% at long range, with parameters fitted to molecules."], "values": {"band_gap_by_CAM-B3LYP_in_eV": 3.76}, "structure": {"cell": {"a": 5.877, "c": 11.575}, "sites": [["Hg", "2a", 0, 0, 0], ["In", "2b", 0, 0, 0.5], ["In", "2c", 0, 0.5, 0.25], ["Se", "8g", 0.2217, 0.2674, 0.639]], "relaxed_in": "r²SCAN+rVV10", "starting_structure": "a measured one from the Crystallography Open Database"}, "notes_on_the_results": {"notes": ["Band gap (CAM-B3LYP): 3.76 eV, direct, at Γ. r²SCAN+rVV10's own gap is 1.00 eV, and direct."]}, "run_times": {"this_calculation": ["CAM-B3LYP single point (7 atoms, 75 k-points): 28 s on 16 vCPUs (AMD EPYC).", "The DFT code, double-range-separated hybrid single point with band energies (7 atoms, 75 k-points, bands at 1 k-point): 33 s on 16 vCPUs (AMD EPYC).", "Together these used 16 vCPU-minutes."]}}